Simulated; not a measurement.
{"formula": "LaHoPdSe3", "space_group": "P2_1/m", "property": "effective masses", "method": {"name": "r²SCAN without spin–orbit coupling or phonons, as the bare bands' conductivity masses, averaged over each edge's carriers at 300 K", "program": "Our DFT code and BoltzTraP2 26.3.1"}, "notes": ["A carrier's mass is the harmonic mean over directions.", "The distance to the next band is the least at one k-point, among the states within 0.1 eV of the edge.", "Real 4f levels, which are left out, can lie within the gap, and then take the place of a band edge.", "Coordinates of k are in the reciprocal axes of the conventional cell.", "The remaining notes are on the crystal's structure and ground state.", "Ho is calculated as trivalent, with its 4f electrons held in the core, so their moment and levels are left out. Its PAW file is pslibrary's, regenerated with an added f projector that was set by agreement with VASP."], "caution": "Some of these results are doubtful; see the notes after them.", "values": {"electron_mass_mₑ": 0.43, "electron_masses_by_direction_mₑ": {"at 7° from the normal to the bc plane": 0.27, "along b": 0.34, "at 7° from c": 2.9}, "electron_density_of_states_mass_mₑ": 0.73, "effective_density_of_conduction_states_at_300_K_per_cm3": 1.6e+19, "conduction_bottom_at": "zone-boundary point k = (0, 0, 0.5)", "distance_to_the_next_conduction_band_eV": 0.25, "hole_mass_mₑ": 0.77, "hole_masses_by_direction_mₑ": {"along b": 0.38, "at 3° from a": 1.1, "at 3° from the normal to the ab plane": 3.2}, "hole_density_of_states_mass_mₑ": 0.92, "effective_density_of_valence_states_at_300_K_per_cm3": 2.2e+19, "valence_top_at": "Γ", "distance_to_the_next_valence_band_eV": 0.29}, "structure": {"cell": {"a": 7.745, "b": 4.039, "c": 9.597, "beta": 104.58}, "sites": [["La", "2e", 0.2262, 0.25, 0.2948], ["Ho", "2e", 0.6933, 0.25, 0.1728], ["Pd", "2e", 0.0951, 0.25, 0.5969], ["Se", "2e", 0.06, 0.25, 0.8537], ["Se", "2e", 0.5787, 0.25, 0.8586], ["Se", "2e", 0.7089, 0.25, 0.4659]], "relaxed_in": "r²SCAN", "starting_structure": "a calculated one from the Alexandria database"}, "ground_state": {"method": "r²SCAN", "program": "our DFT code", "energy_above_hull_meV_per_atom": 25, "magnetic_order_without_4f_moments": "none"}, "notes_on_the_results": {"notes": ["The gap of these bands, 0.17 eV, is well under HSE06's, 0.46, so a light band's mass is probably too light.", "The remaining notes are on the crystal's structure and ground state.", "In r²SCAN, a gap as narrow as this crystal's is often half the real one, or less."], "on_the_method": {"known_error": "These bands' gap is far from HSE06's, which our tests don't cover, and a light band's mass can then be off by a factor of two or more."}}, "run_times": {"this_property": ["Our DFT code, r²SCAN single point with band energies, 6 runs (12 atoms, 80 k-points): from 12 s to 30 s (both of those: bands at 255 k-points) on 16 vCPUs, summing to 1.9 min.", "BoltzTraP2, band interpolation and Boltzmann transport (12 atoms, 4 bands, 678 irreducible k-points): 22 s on 4 vCPUs (Intel Xeon).", "Together these used 32 vCPU-minutes."]}}